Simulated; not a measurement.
{"formula": "FeInIrO6", "space_group": "P-31c", "property": "refractive index and optical absorption", "method": {"name": "r²SCAN+U by independent particles, moved to HSE06's gap, without excitons, local fields, phonons or spin–orbit coupling", "program": "dft", "known_error": "We have no test on magnets, and in our tests on 54 other crystals with direct gaps over 1.2 eV, it missed the refractive index measured below the gap by 3% on average."}, "notes": ["Spin–orbit coupling, which is left out, may change the gap and this spectrum.", "The onsets share the error of HSE06's gap. In our tests on 44 magnetic insulators of 3d metals, HSE06 missed the measured gap, mostly an edge of absorption, by 0.7 eV on average, and was usually too wide.", "The remaining notes are on the crystal's structure and ground state.", "The ground state's band edges weren't searched for again with spin–orbit coupling, so its gap with that may be too wide. The ground state's two gaps alone don't show whether spin–orbit coupling has inverted the bands.", "The magnetic orders were compared without spin–orbit coupling, which is strong on Ir, and can change which is lowest.", "r²SCAN+U can choose the wrong magnetic order, or give one to a crystal that really has none."], "caution": "Some of these results are doubtful; see the notes after them.", "values": {"refractive_index_at_long_wavelengths": 3.29, "electronic_permittivity": 10.8, "refractive_index_at_589_nm": 3.07, "refractive_index_at_589_nm_by_polarisation": {"across c": 2.96, "along c": 3.28}, "birefringence_at_long_wavelengths": 0.268, "birefringence_at_589_nm": 0.625, "abbe_number": null, "onset_of_direct_absorption_at_1_per_μm_eV": 1.23, "onset_above_band_gap_eV": 0.01, "onset_of_direct_absorption_at_10_per_μm_eV": 1.49, "direct_absorption_at_589_nm_per_μm": 54, "efficiency_of_an_ideal_solar_cell_0.5_μm_thick_by_direct_absorption_percent": 32.6}, "structure": {"cell": {"a": 5.203, "c": 8.589}, "sites": [["Fe", "2b", 0, 0, 0], ["In", "2c", "1/3", "2/3", 0.25], ["Ir", "2d", "2/3", "1/3", 0.25], ["O", "12i", 0.0318, 0.3521, 0.6244]], "relaxed_in": "r²SCAN+U (U = 2.5 eV on Fe)", "starting_structure": "a calculated one from the Alexandria database"}, "ground_state": {"method": "r²SCAN+U", "program": "dft", "energy_above_hull_meV_per_atom": 145, "magnetic_order": "antiferromagnetic", "kind_of_order_is_decided_in_this_method": false}, "notes_on_the_results": {"notes": ["Every transition is moved up by 0.94 eV, which makes the least direct gap 1.22 eV, as in HSE06. That is also its band gap.", "The transition across r²SCAN+U's least direct gap is forbidden or nearly so: its Kane energy 2|p|²/m is under 0.01 eV. The first transition at that point whose mean Kane energy is 1 eV or more lies 2.80 eV higher.", "Some polarisation reaches 1 per μm at 1.22 eV, and at 1.42 eV all of them do, a spread of 0.20 eV. By axis, it is first reached at 1.22 eV across c and 1.27 eV along c.", "Up to 8 eV, the mean ε₂, smoothed, has peaks of 16 at 2.0 eV and 5.9 at 7.0 eV.", "Light of 589 nm lies above the direct gap, so the index there is the real part of a complex one, which we haven't tested and which can change fast with the wavelength. The mean index doesn't rise from 656 nm to 486, where it is 4.11 and 2.31, so it has no Abbe number.", "Sunlight (AM1.5G) offers 39.1 mA/cm² above the band gap of 1.22 eV, of which a film 500 nm thick on a mirror, with no reflection at its front, absorbs 38.4. With only the radiative loss of a perfect absorber with that gap, a film's efficiency would be 32.6%. That is as uncertain as the absorption near the edge.", "The shift exceeds the gap that it corrects, so the strength of the absorption near the edge is uncertain. Where that absorption is strong, the index is uncertain too, even at long wavelengths. In a magnet one shift for all transitions is crude, and those within an ion's own shell, which colour many such crystals, are missing. Its magnetic order, with its orbitals, has less symmetry than the given structure, and so adds to any difference between polarisations. Domains, or warmth, would average that part out. If p, d or f levels of Ir form a band edge, spin–orbit coupling mixes them, which can brighten a weak or forbidden transition, though not one that parity forbids, and can shrink the spread between polarisations.", "The order of its spins splits polarisations that the given structure makes alike, so the spread of the onsets is unsure, and the birefringence may owe something to that order.", "HSE06 can hold up moments and open a false gap in a compound of a 4d or 5d metal that is really a metal, as many ruthenates and molybdates are.", "The remaining notes are on the crystal's structure and ground state.", "The magnetic order is undecided, since the states that were compared may fill their orbitals differently.", "In its magnetic order, a distortion strains the crystal by up to 0.3% and shifts atoms by up to 0.02 Å, which is averaged out in the structure that is given.", "The crystal has moments on Ir, which has no U, and in our tests on such compounds so narrow a gap in r²SCAN+U was typically a seventh of HSE06's."]}, "run_times": {"this_property": ["HSE06 single point with band energies (36 atoms, 16 k-points, bands at 6 k-points, spin-polarised): 2.0 min on 16 vCPUs (AMD EPYC).", "r²SCAN+U single point with independent-particle optics, 2 runs (36 atoms, 90 k-points, spin-polarised): 66 s (1 k-point for the optics, 81 empty bands) and 41 min (134 empty bands) on 16 vCPUs (AMD EPYC).", "Together these used 12 vCPU-hours."]}}